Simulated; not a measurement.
{"formula": "V3Ir3Pt2", "space_group": "Immm", "property": "magnetic ground state among collinear orders", "method": {"name": "r²SCAN", "program": "dft", "known_error": "On metals of V to Ni other than oxides and halides in our tests, it told rightly whether a magnet has a net moment or is an antiferromagnet in 82 of 96, made strong magnets' net moments 14% too large on average, and gave moments to 13 of 22 that have no magnetic order. Its competing phases and elements may have used any of our builds. Put on one zero, their energies agreed within 0.13 meV per atom in nine of ten, but about one magnetic run in fifty ended in another state."}, "notes": ["The moments are spins alone, and a site's is that within a sphere whose radius is about 0.4 of its atom's shortest bond.", "A label such as V1 counts that element's sites, in the structure's order.", "The values with spin–orbit coupling rest on a further run, with no atom moved and the spins started along c. All the others leave it out.", "Plain r²SCAN's moments in the antiferromagnetic metals that we tested were about right where the measured ones are large, but 1 to 2 μB too high where those are about 2 μB or less. Plain r²SCAN also gives moments, small or large, to many metals that have no magnetic order."], "caution": "Some of these results are doubtful; see the notes after them.", "structure": {"cell": {"a": 3.735, "b": 3.836, "c": 15.596}, "sites": [["V", "2a", 0, 0, 0], ["V", "4j", 0.5, 0, 0.379], ["Ir", "2c", 0.5, 0.5, 0], ["Ir", "4j", 0.5, 0, 0.1216], ["Pt", "4i", 0, 0, 0.2528]], "relaxed_in": "r²SCAN", "starting_structure": "a calculated one from the Alexandria database"}, "values": {"magnetic_order": "antiferromagnetic", "kind_of_order_is_decided_in_this_method": false, "net_moment_μB_per_formula_unit": 0.0, "site_moments_μB": {"V1": [0.25, -0.25], "V2": [0.08, -0.08]}, "with_spin_orbit": {"sizes_of_spin_moments_μB": {"V": {"from": 0.09, "to": 0.29}}}, "without_it_on_the_same_k_points": {"sizes_of_spin_moments_μB": {"V": {"from": 0.08, "to": 0.26}}}, "list_of_orders": [{"order": "the ground state's order (spins opposed in all of the V1–V1 pairs at 8.24 Å)", "energy_meV_per_magnetic_atom": -1.4}, {"order": "no moments", "energy_meV_per_magnetic_atom": 0}]}, "ground_state": {"method": "r²SCAN", "program": "dft", "energy_above_hull_meV_per_atom": 95}, "notes_on_the_results": {"notes": ["By their coarse meshes of k-points, the list's energies can be several meV off.", "The magnetic order is undecided, since the lowest states are too close to rank with confidence. The values are for one of them. Spins are parallel out to 7.67 Å, and opposed in all of the V1–V1 pairs at 8.24 Å and in none at 8.40 Å. The spins form alternating (001) layers, 7.8 Å apart. Only some starts reach its moments, and DFT often gives such a metal moments that the real one lacks, so this one's may not be real.", "This is the lowest state found from seven collinear starts. The list's distances and energies, per magnetic atom, are from rougher runs with fewer k-points, on the structure relaxed from parallel spins. With the full k-points, and relaxed only where that promised a gain, this state lies 0.5 meV per magnetic atom below the state without moments. Relaxing this order promised next to no gain, so its structure is the one to which the parallel start relaxed. The atoms that count as magnetic here are 1/3 of the V."]}}